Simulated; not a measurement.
{"material": "Ir(001) on Ni₂B(112) (CuAl₂ structure)", "family": "metal films on borides", "design": {"metal": "Ir(001)", "substrate": "Ni2B(112)"}, "interface": "Ir(001) on Ni₂B(112) (CuAl₂ structure)", "metal_structure": "fcc", "model": "A clean film on a clean face, at 0 K. It is strained to a common cell with at least six of its atoms to a layer, and never to a smaller one or a multiple of that, even where the two lattices match, so it usually meets the face at many different sites. The work of adhesion is the work to part them, or twice the metal's surface energy if that is less. The contact angle follows from it by the Young–Dupré equation.", "method": "r²SCAN+rVV10 with PAW at 450 eV, in the DFT code. The learned potential PET-MAD searched for the face's reconstruction and the film's placing, and DFT relaxed the lowest that it found, with the ceramic's lower half held and the film's outer layers rigid. There is no dipole correction. Each material's crystal and surface energy, and an insulator's band edges, were calculated once beforehand, and aren't among this design's timed runs.", "check_against_measurements": {"summary": "The work of adhesion was compared with published wetting, mostly read at second hand (Samsonov 1973, Passerone 2006 and 2007, and others). Nearly all is of liquid drops, whose works were divided by 0.78, the median ratio of the liquids' measured tensions to the calculated surface energies. On 18 pairs, changes were 1.21 J/m² off, against 1.36 for predicting none. All 18 were calculated to wet fully, though 13 were measured at over 90°, perhaps on oxidised faces. Each value is then twice the metal's surface energy, whatever the substrate. With one disputed pair, Cu on TiB₂, the method is no better than predicting no change. The height is unchecked. Those pairs are all on TiB₂, ZrB₂ and HfB₂, so the other borides are unchecked, as are films of Sb, Bi and compounds.", "properties": {"work of adhesion": {"bar": "missed, with an error in a change of 1.21 J/m² where at most 0.45 was allowed, and 55% of signs right where 80% were needed", "least_change_taken_as_resolved": "1.3 J/m²"}}}, "work_of_adhesion_J_per_m2": 4.89, "work_to_part_J_per_m2": 4.89, "work_to_part_before_sides_relax_J_per_m2": 6.33, "work_to_part_by_PET_MAD_J_per_m2": 4.0, "given_back_as_sides_relax_J_per_m2": {"film": 0.71, "ceramic": 0.73}, "contact_angle_degrees": 68, "metal_surface_energy_J_per_m2": 3.55, "ceramic_surface_energy_mean_of_both_faces_J_per_m2": 2.88, "first_layer_above_highest_ceramic_atom_angstrom": 1.36, "first_layer_to_nearest_ceramic_atom": {"Ir–Ni": {"least_angstrom": 2.24, "mean_angstrom": 2.47, "film_atoms": 12, "film_atoms_near_the_least": 9, "near_means_within_angstrom": 0.35}, "Ir–B": {"least_angstrom": 2.05, "mean_angstrom": 2.38, "film_atoms": 12, "film_atoms_near_the_least": 8, "near_means_within_angstrom": 0.35}}, "in_the_top_angstrom_of_a_cell_of_the_bare_face": "3 Ni and 2 B", "area_angstrom2": 84.8, "film_principal_strains": [0.0183, -0.056], "angle_as_laid_between_film_shortest_in_plane_bond_and_face_shortest_repeat_degrees": 26.1, "k_mesh": [3, 3, 1], "crystals": ["Ni₂B is indexed in I4/mcm, with a = 4.919 Å, c = 4.199 Å, as DFT relaxed it. It started from the Crystallography Open Database's entry 1511265, which PET-MAD relaxed first."], "structure_relaxed_by_PET_MAD": {"cell_angstrom": [[-6.957, 4.063, 0.0], [-6.957, -8.126, 0.0], [0.0, 0.0, 26.776]], "elements": ["Ni", "Ni", "Ni", "Ni", "Ni", "Ni", "B", "B", "B", "Ni", "Ni", "Ni", "B", "B", "B", "Ni", "Ni", "Ni", "Ni", "Ni", "Ni", "Ni", "Ni", "Ni", "Ni", "Ni", "Ni", "B", "B", "B", "B", "B", "B", "Ni", "Ni", "Ni", "Ni", "Ni", "Ni", "Ni", "Ni", "Ni", "Ni", "Ni", "Ni", "B", "B", "B", "B", "B", "B", "Ni", "Ni", "Ni", "Ni", "Ni", "Ni", "Ni", "Ni", "Ni", "Ni", "Ni", "Ni", "B", "B", "B", "B", "B", "B", "Ni", "Ni", "Ni", "Ni", "Ni", "Ni", "Ni", "Ni", "Ni", "B", "B", "B", "Ni", "Ni", "Ni", "B", "B", "B", "Ni", "Ni", "Ni", "Ir", "Ir", "Ir", "Ir", "Ir", "Ir", "Ir", "Ir", "Ir", "Ir", "Ir", "Ir", "Ir", "Ir", "Ir", "Ir", "Ir", "Ir", "Ir", "Ir", "Ir", "Ir", "Ir", "Ir", "Ir", "Ir", "Ir", "Ir", "Ir", "Ir", "Ir", "Ir", "Ir", "Ir", "Ir", "Ir", "Ir", "Ir", "Ir", "Ir", "Ir", "Ir", "Ir", "Ir", "Ir", "Ir", "Ir", "Ir"], "positions_angstrom": [[-8.696, -3.377, 5.5], [-1.74, 0.686, 5.5], [-8.696, 0.686, 5.5], [-4.0, -4.5, 6.013], [-10.957, -4.5, 6.013], [-4.0, -0.437, 6.013], [-10.349, -2.422, 6.047], [-3.392, 1.641, 6.047], [-3.392, -2.422, 6.047], [-6.436, -4.5, 6.013], [-6.436, 3.626, 6.013], [-6.436, -0.437, 6.013], [-7.044, -2.422, 6.047], [-7.044, -6.485, 6.047], [-7.044, 1.641, 6.047], [-8.696, -1.335, 6.594], [-8.696, -5.398, 6.594], [-1.74, -1.335, 6.594], [-12.175, -2.424, 6.922], [-5.218, 1.639, 6.922], [-5.218, -2.424, 6.922], [-7.523, -3.39, 7.808], [-7.523, -7.452, 7.808], [-7.523, 0.673, 7.808], [-9.87, -3.39, 7.808], [-2.913, 0.673, 7.808], [-2.913, -3.39, 7.808], [-6.936, -1.365, 7.744], [-6.936, -5.427, 7.744], [-6.936, 2.698, 7.744], [-10.457, -1.364, 7.745], [-10.457, -5.427, 7.745], [-3.5, -1.364, 7.745], [-5.218, -4.402, 8.351], [-12.174, -4.402, 8.351], [-5.218, -0.339, 8.351], [-8.696, -1.292, 8.962], [-8.696, -5.355, 8.962], [-1.739, -1.292, 8.962], [-11.001, -2.297, 9.569], [-4.044, 1.766, 9.569], [-4.044, -2.297, 9.569], [-6.39, -6.36, 9.569], [-6.39, 1.766, 9.569], [-6.39, -2.297, 9.569], [-10.435, -0.265, 9.569], [-10.435, -4.328, 9.569], [-3.478, -0.265, 9.569], [-6.956, -0.265, 9.569], [-6.956, -4.328, 9.569], [-6.956, 3.798, 9.569], [-8.701, -3.29, 10.182], [-1.716, 0.761, 10.161], [-8.709, 0.76, 10.174], [-5.212, -4.254, 10.804], [-12.17, -4.209, 10.796], [-5.223, -0.227, 10.778], [-7.522, -1.212, 11.341], [-7.501, -5.265, 11.332], [-7.492, 2.892, 11.41], [-9.908, -1.183, 11.44], [-9.887, -5.257, 11.321], [-2.923, -1.203, 11.336], [-6.954, -3.246, 11.351], [-6.909, -7.282, 11.484], [-6.939, 0.838, 11.355], [-10.437, -3.219, 11.461], [-3.487, 0.835, 11.302], [-3.527, -3.238, 11.421], [-12.118, -2.175, 12.182], [-5.223, 1.886, 12.034], [-5.348, -2.219, 12.215], [-8.694, -3.118, 12.536], [-1.773, 0.849, 12.513], [-8.666, 0.822, 12.538], [-4.004, -4.175, 13.397], [-10.952, -4.219, 13.194], [-4.025, 0.08, 13.103], [-10.336, -2.149, 13.336], [-3.473, 1.952, 13.859], [-3.468, -2.224, 12.995], [-6.475, -4.163, 13.216], [-13.406, -4.143, 13.389], [-6.393, -0.067, 13.097], [-6.515, -2.04, 13.954], [-6.985, -6.241, 13.091], [-7.066, 1.954, 13.263], [-8.528, -1.115, 13.753], [-8.644, -5.183, 13.468], [-1.948, -1.185, 13.609], [-7.738, 3.231, 15.591], [-10.236, 4.485, 15.458], [-11.41, 2.173, 14.753], [-12.49, -0.122, 15.528], [-13.851, -2.339, 15.164], [-12.466, 5.893, 14.653], [-13.668, 3.56, 15.518], [-14.847, 1.059, 15.262], [-16.228, -1.175, 15.643], [-9.065, 0.851, 15.398], [-17.262, 2.445, 15.4], [-18.564, 0.146, 15.554], [-6.214, 3.733, 17.558], [-8.525, 5.075, 17.386], [-9.686, 2.674, 17.338], [-10.808, 0.326, 17.433], [-12.059, -2.018, 17.351], [-10.948, 6.411, 17.424], [-11.986, 4.035, 17.439], [-13.145, 1.685, 17.37], [-14.336, -0.667, 17.371], [-14.294, 5.41, 17.382], [-15.478, 3.039, 17.376], [-16.682, 0.702, 17.386], [-7.954, 3.214, 19.359], [-10.273, 4.568, 19.359], [-11.432, 2.198, 19.359], [-12.592, -0.172, 19.359], [-13.751, -2.542, 19.359], [-12.592, 5.923, 19.359], [-13.751, 3.553, 19.359], [-14.911, 1.183, 19.359], [-16.07, -1.187, 19.359], [-9.114, 0.844, 19.359], [-17.23, 2.537, 19.359], [-18.389, 0.167, 19.359], [-6.215, 3.722, 21.276], [-8.534, 5.076, 21.276], [-9.693, 2.706, 21.276], [-10.853, 0.336, 21.276], [-12.012, -2.034, 21.276], [-10.853, 6.43, 21.276], [-12.012, 4.06, 21.276], [-13.172, 1.69, 21.276], [-14.331, -0.68, 21.276], [-14.331, 5.415, 21.276], [-15.49, 3.045, 21.276], [-16.65, 0.675, 21.276]]}, "structure_relaxed_by_DFT": {"cell_angstrom": [[-6.957, 4.063, 0.0], [-6.957, -8.126, 0.0], [0.0, 0.0, 26.776]], "elements": ["Ni", "Ni", "Ni", "Ni", "Ni", "Ni", "B", "B", "B", "Ni", "Ni", "Ni", "B", "B", "B", "Ni", "Ni", "Ni", "Ni", "Ni", "Ni", "Ni", "Ni", "Ni", "Ni", "Ni", "Ni", "B", "B", "B", "B", "B", "B", "Ni", "Ni", "Ni", "Ni", "Ni", "Ni", "Ni", "Ni", "Ni", "Ni", "Ni", "Ni", "B", "B", "B", "B", "B", "B", "Ni", "Ni", "Ni", "Ni", "Ni", "Ni", "Ni", "Ni", "Ni", "Ni", "Ni", "Ni", "B", "B", "B", "B", "B", "B", "Ni", "Ni", "Ni", "Ni", "Ni", "Ni", "Ni", "Ni", "Ni", "B", "B", "B", "Ni", "Ni", "Ni", "B", "B", "B", "Ni", "Ni", "Ni", "Ir", "Ir", "Ir", "Ir", "Ir", "Ir", "Ir", "Ir", "Ir", "Ir", "Ir", "Ir", "Ir", "Ir", "Ir", "Ir", "Ir", "Ir", "Ir", "Ir", "Ir", "Ir", "Ir", "Ir", "Ir", "Ir", "Ir", "Ir", "Ir", "Ir", "Ir", "Ir", "Ir", "Ir", "Ir", "Ir", "Ir", "Ir", "Ir", "Ir", "Ir", "Ir", "Ir", "Ir", "Ir", "Ir", "Ir", "Ir"], "positions_angstrom": [[-8.696, -3.377, 5.5], [-1.74, 0.686, 5.5], [-8.696, 0.686, 5.5], [-4.0, -4.5, 6.013], [-10.957, -4.5, 6.013], [-4.0, -0.437, 6.013], [-10.349, -2.422, 6.047], [-3.392, 1.641, 6.047], [-3.392, -2.422, 6.047], [-6.436, -4.5, 6.013], [-6.436, 3.626, 6.013], [-6.436, -0.437, 6.013], [-7.044, -2.422, 6.047], [-7.044, -6.485, 6.047], [-7.044, 1.641, 6.047], [-8.696, -1.335, 6.594], [-8.696, -5.398, 6.594], [-1.74, -1.335, 6.594], [-12.175, -2.424, 6.922], [-5.218, 1.639, 6.922], [-5.218, -2.424, 6.922], [-7.523, -3.39, 7.808], [-7.523, -7.452, 7.808], [-7.523, 0.673, 7.808], [-9.87, -3.39, 7.808], [-2.913, 0.673, 7.808], [-2.913, -3.39, 7.808], [-6.936, -1.365, 7.744], [-6.936, -5.427, 7.744], [-6.936, 2.698, 7.744], [-10.457, -1.364, 7.745], [-10.457, -5.427, 7.745], [-3.5, -1.364, 7.745], [-5.218, -4.402, 8.351], [-12.174, -4.402, 8.351], [-5.218, -0.339, 8.351], [-8.696, -1.292, 8.962], [-8.696, -5.355, 8.962], [-1.739, -1.292, 8.962], [-11.001, -2.297, 9.569], [-4.044, 1.766, 9.569], [-4.044, -2.297, 9.569], [-6.39, -6.36, 9.569], [-6.39, 1.766, 9.569], [-6.39, -2.297, 9.569], [-10.435, -0.265, 9.569], [-10.435, -4.328, 9.569], [-3.478, -0.265, 9.569], [-6.956, -0.265, 9.569], [-6.956, -4.328, 9.569], [-6.956, 3.798, 9.569], [-8.702, -3.293, 10.174], [-1.718, 0.757, 10.165], [-8.711, 0.763, 10.17], [-5.211, -4.258, 10.789], [-12.172, -4.24, 10.784], [-5.228, -0.22, 10.764], [-7.519, -1.22, 11.332], [-7.5, -5.286, 11.32], [-7.501, 2.87, 11.413], [-9.896, -1.189, 11.417], [-9.874, -5.275, 11.313], [-2.923, -1.217, 11.317], [-6.954, -3.246, 11.323], [-6.918, -7.299, 11.444], [-6.945, 0.832, 11.315], [-10.436, -3.23, 11.412], [-3.49, 0.83, 11.293], [-3.521, -3.249, 11.395], [-12.124, -2.184, 12.127], [-5.228, 1.879, 12.062], [-5.335, -2.201, 12.18], [-8.706, -3.145, 12.518], [-1.774, 0.835, 12.507], [-8.662, 0.826, 12.522], [-3.998, -4.185, 13.356], [-10.944, -4.238, 13.149], [-4.053, 0.033, 13.067], [-10.36, -2.16, 13.278], [-3.498, 1.94, 13.784], [-3.482, -2.246, 12.975], [-6.464, -4.143, 13.155], [-13.373, -4.151, 13.336], [-6.406, -0.051, 13.072], [-6.477, -2.088, 13.917], [-6.95, -6.261, 13.09], [-7.101, 1.988, 13.326], [-8.515, -1.139, 13.691], [-8.605, -5.216, 13.439], [-1.996, -1.188, 13.576], [-7.737, 3.188, 15.502], [-10.242, 4.483, 15.386], [-11.385, 2.144, 14.761], [-12.515, -0.171, 15.454], [-13.823, -2.434, 15.182], [-12.471, 5.878, 14.67], [-13.653, 3.521, 15.45], [-14.859, 1.054, 15.207], [-16.185, -1.199, 15.587], [-9.068, 0.804, 15.319], [-17.25, 2.438, 15.335], [-18.51, 0.139, 15.486], [-6.212, 3.72, 17.453], [-8.524, 5.038, 17.302], [-9.685, 2.648, 17.236], [-10.797, 0.296, 17.325], [-12.041, -2.031, 17.265], [-10.95, 6.397, 17.309], [-11.976, 4.004, 17.365], [-13.126, 1.65, 17.287], [-14.32, -0.694, 17.304], [-14.281, 5.384, 17.268], [-15.459, 3.014, 17.285], [-16.674, 0.669, 17.304], [-7.944, 3.189, 19.269], [-10.263, 4.544, 19.269], [-11.422, 2.174, 19.269], [-12.582, -0.196, 19.269], [-13.741, -2.566, 19.269], [-12.582, 5.898, 19.269], [-13.741, 3.528, 19.269], [-14.901, 1.158, 19.269], [-16.06, -1.212, 19.269], [-9.104, 0.819, 19.269], [-17.22, 2.512, 19.269], [-18.379, 0.142, 19.269], [-6.205, 3.697, 21.186], [-8.524, 5.051, 21.186], [-9.683, 2.681, 21.186], [-10.843, 0.311, 21.186], [-12.002, -2.059, 21.186], [-10.843, 6.406, 21.186], [-12.002, 4.036, 21.186], [-13.162, 1.666, 21.186], [-14.321, -0.704, 21.186], [-14.321, 5.39, 21.186], [-15.48, 3.02, 21.186], [-16.64, 0.65, 21.186]]}, "notes_on_the_results": {"warnings": ["The ceramic's top, from which the height is taken, is at its highest B, and 0.28 Å above the bare face's. Of the atoms in its outer 1 Å, 4 of 6 B have risen by 0.19 to 0.83 Å, 2 of 9 Ni have risen by 0.21 to 0.23 Å, 1 of 6 B has sunk by 0.12 Å and 1 of 9 Ni has sunk by 0.20 Å. The rest have kept their heights within 0.1 Å."]}, "run_times": ["search of a film's placings with PET-MAD (138 atoms): 167 s on 16 vCPUs (AMD EPYC).", "r²SCAN+rVV10 relaxation of a slab, 5 runs (48 to 138 atoms): 61 to 1,062 s each on 16 vCPUs (AMD EPYC, Intel Xeon)."]}